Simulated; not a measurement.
{"formula": "BaPdZnSb2", "space_group": "P4/nmm", "property": "orbital make-up of the electronic states", "method": {"name": "r²SCAN+rVV10, with Löwdin's projections of the states", "program": "our DFT code", "known_error": "In our tests on 61 crystals, our DFT code and VASP agreed within 0.05 eV on a centre and 1 point on a share nine times in ten, but another choice of orbitals often changes a share by 10 to 60% of itself, and typically moves a centre by 0.1 eV, or by 0.3 for an early metal's d and 0.7 for a metal's p."}, "notes": ["Our DFT code projects the states on free atoms' orbitals, made orthogonal by Löwdin's method, and our own script averages over energy, so counts and shares are approximate.", "A shell's centre is the mean energy of the middle 80% of its filled states, over all its element's atoms, and its marks are the means around their 10% and 90% points. Its count includes its share of the bonds, so a formally empty shell has one too.", "In our tests against measurement (in arXiv:1505.05245 and arXiv:2007.11150), r²SCAN put the d states of Zn and Cd 1.6 to 3.2 eV too high.", "Energies are from the Fermi level, and states are counted down to −12 eV, or −17 for Ba 5p, Zn 3d, Sb 5s and Sb 5p. A shell may have gaps between its marks, so its centre is a mean and needn't be a level. Weight in a distant band can pull a mark far out, and the centre too.", "Densities of states are of both spins, and are converged to about 5%, except beside narrow peaks and in dips. Those at the Fermi level are averaged over about 0.1 eV, so beside a steep edge they take in its tail.", "The rest of the states lies in shells that aren't named, such as most elements' outer s, or in no orbital, as between the atoms. Most metals' empty p shells aren't projected on, so their neighbours' counts and shares take in part of that weight.", "The empty d shell of Ba is projected on for the shares, and not for the counts.", "The d shell of Ba is wide enough to take in part of the neighbours' states, so its weight at the Fermi level can be too high.", "These states are calculated without spin–orbit coupling, which would split Ba 5p and Sb 5p."], "values": {"filled_shells": {"Ba 5p": {"electrons_per_atom": 6.0, "centre_eV": -14.0, "lower_mark_eV": -14.1, "upper_mark_eV": -13.3}, "Pd 4d": {"electrons_per_atom": 9.4, "centre_eV": -3.39, "lower_mark_eV": -4.8, "upper_mark_eV": -1.8}, "Zn 3d": {"electrons_per_atom": 10.0, "centre_eV": -7.9, "lower_mark_eV": -8.0, "upper_mark_eV": -7.7}, "Sb 5s": {"electrons_per_atom": 1.7, "centre_eV": -9.76, "lower_mark_eV": -11.0, "upper_mark_eV": -4.4}, "Sb 5p": {"electrons_per_atom": 4.1, "centre_eV": -3.25, "lower_mark_eV": -6.1, "upper_mark_eV": -0.9}}, "states_at_the_fermi_level_per_eV_per_atom": 0.27, "mean_states_per_eV_per_atom_in_ranges_from_the_fermi_level": {"−1.5 to 0 eV": 0.38, "−0.3 to 0 eV": 0.22, "0 to 0.3 eV": 0.28, "0 to 1.5 eV": 0.3}, "shares_at_the_fermi_level_percent": {"Sb 5p": 46, "Pd 4d": 20, "Ba 5d": 11, "Sb 5s": 5, "the rest": 16}, "states_at_the_fermi_level_per_eV_per_atom_of_its_element": {"Ba 5d": 0.15, "Pd 4d": 0.27, "Zn 3d": 0.005, "Sb 5s": 0.037, "Sb 5p": 0.31}}, "structure": {"origin_choice": 2, "cell": {"a": 4.784, "c": 10.863}, "sites": [["Ba", "2c", 0.25, 0.25, 0.2527], ["Pd", "2c", 0.25, 0.25, 0.6191], ["Zn", "2a", 0.75, 0.25, 0], ["Sb", "2b", 0.75, 0.25, 0.5], ["Sb", "2c", 0.25, 0.25, 0.8698]], "relaxed_in": "r²SCAN+rVV10", "starting_structure": "a calculated one from the Open Quantum Materials Database"}, "ground_state": {"method": "r²SCAN+rVV10", "program": "our DFT code", "energy_above_hull_meV_per_atom": 14, "magnetic_order": "none"}, "notes_on_the_results": {"notes": ["Within 1.5 eV of the Fermi level the density of states, per eV and atom and averaged over about 0.1 eV, is highest (0.55) at the lower end of that range. Within 1.5 eV of the Fermi level it is lowest (0.21) at −0.05 eV."]}, "run_times": {"this_property": ["Our DFT code, r²SCAN+rVV10 single point with density of states, 2 runs (10 atoms, 256 k-points, 1,176-point k-mesh for the density of states): 25 to 28 s each on 16 vCPUs (AMD EPYC).", "Of these, the runs added for the analysis of the shells (methods run: r²SCAN+rVV10) used 6.7 vCPU-minutes.", "Of these, the runs added for the analysis of the Fermi level (methods run: r²SCAN+rVV10) used 7.5 vCPU-minutes.", "A calculation may also rest on runs that weren't added for it."]}}